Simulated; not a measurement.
{"formula": "Hf4MoAu3", "space_group": "P4/mmm", "property": "plasma frequency and Fermi velocity", "method": {"name": "r²SCAN", "program": "The DFT code and BoltzTraP2 26.3.1", "known_error": "In our tests on 28 metals, its plasma frequencies missed the measured ones by 13% in the median and were mostly too high, most of all in the magnets Fe and FeSn, at 1.7 and 2.6 times the measured."}, "notes": ["BoltzTraP2 interpolated the bands from 506 irreducible k-points. The sums over the Fermi surface are at 300 K, without spin–orbit coupling. The plasma frequency is Drude's, unscreened. All electrons are taken to have one mean free path λ, which isn't calculated. Correlations that make electrons heavier are left out.", "These are the figures of the magnetic order that is given, and can change much with that order."], "caution": "The crystal's structure or ground state is in some doubt; see the notes after the results.", "structure": {"cell": {"a": 3.332, "c": 13.772}, "sites": [["Hf", "2g", 0, 0, 0.1143], ["Hf", "2g", 0, 0, 0.3715], ["Mo", "1c", 0.5, 0.5, 0], ["Au", "1d", 0.5, 0.5, 0.5], ["Au", "2h", 0.5, 0.5, 0.2428]], "relaxed_in": "r²SCAN", "starting_structure": "a calculated one from the Alexandria database"}, "values": {"plasma_frequency_eV": 4.12, "rms_fermi_velocity_1e5_m_per_s": 3.99, "resistivity_times_mean_free_path_1e-16_ohm_m2": 12.2, "lowest_plasma_frequency_eV": 3.67, "highest_plasma_frequency_eV": 4.33, "resistivity_times_mean_free_path_along_best_axis_1e-16_ohm_m2": 11.2, "resistivity_times_mean_free_path_along_worst_axis_1e-16_ohm_m2": 14.8}, "ground_state": {"method": "r²SCAN", "program": "dft", "energy_above_hull_meV_per_atom": 81, "magnetic_order": "antiferromagnetic"}, "notes_on_the_results": {"notes": ["The plasma frequency is 4.33 eV in the ab plane and 3.67 along c, with a root mean square of 4.12. On their own k-mesh, these sums have 0.78 states per eV and atom at the Fermi level.", "The resistivity times λ is 11.2 × 10⁻¹⁶ Ω m² in the ab plane and 14.8 along c, with a harmonic mean of 12.2.", "The remaining notes are on the crystal's structure and ground state.", "DFT often gives a metal weak moments that the real one lacks, so this one's may not be real."]}, "run_times": {"this_property": ["r²SCAN single point with band energies, 8 runs (16 atoms, 288 k-points, spin-polarised): from 66 s (bands at 42 k-points) to 3.9 min (bands at 253 k-points) on 16 vCPUs (Intel Xeon), summing to 20 min.", "BoltzTraP2, band interpolation and Boltzmann transport, 4 runs (16 atoms, 32 bands): from 5 s (42 irreducible k-points) to 9 s (222 irreducible k-points) on 4 vCPUs (AMD EPYC), summing to 28 s.", "Together these used 5.4 vCPU-hours."]}}